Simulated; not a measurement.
{"formula": "Na2Mg2BiAs", "space_group": "P4mm", "property": "Bader charges", "method": {"name": "r²SCAN+rVV10, with Bader's analysis of the density", "program": "our DFT code", "known_error": "In our tests on over 100 crystals, our DFT code's and VASP's mean charges of an element differed by 0.01 e in the median, and by about 0.3 e at most, in perchlorates, where our DFT code's match a calculation with all the electrons."}, "notes": ["A Bader charge is not an oxidation state: in a salt it's usually smaller, and in an alloy it also counts how the atoms share the space.", "Our own script averages the atoms' charges, and gives any maximum of the density on a bond between two like atoms of a non-metal or metalloid to those atoms.", "The values leave out spin–orbit coupling.", "The remaining notes are on the crystal's structure and ground state.", "The ground state's two gaps alone don't show whether spin–orbit coupling has inverted the bands.", "Without spin–orbit coupling, the gap in r²SCAN+rVV10 of a compound of Pb, Bi or Po can be far wider than the real one, as it is in PbTe and Bi₂Te₃.", "With spin–orbit coupling a gap in r²SCAN+rVV10 is usually too narrow, unless the bands are inverted, so it needn't be nearer the real one than the gap without."], "values": {"mean_charges_e": {"Na": 0.83, "Mg": 1.54, "Bi": -2.33, "As": -2.41}, "mean_basin_volumes_Å3": {"Na": 11.1, "Mg": 7.3, "Bi": 62.3, "As": 54.0}}, "structure": {"cell": {"a": 4.534, "c": 7.442}, "sites": [["Na", "1a", 0, 0, 0], ["Na", "1b", 0.5, 0.5, 0.2748], ["Mg", "2c", 0.5, 0, 0.6623], ["Bi", "1a", 0, 0, 0.4175], ["As", "1b", 0.5, 0.5, 0.8653]], "relaxed_in": "r²SCAN+rVV10", "starting_structure": "a calculated one from the Open Quantum Materials Database"}, "ground_state": {"method": "r²SCAN+rVV10", "program": "our DFT code", "energy_above_hull_meV_per_atom": 26, "magnetic_order": "none"}, "run_times": {"this_property": ["Our DFT code, r²SCAN+rVV10 single point with Bader charges (6 atoms, 256 k-points): 15 s on 4 vCPUs (Intel Xeon)."]}}